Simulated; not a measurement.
{"reaction": "Ta(OtBu)5 → Ta(OtBu)4 + OtBu", "what": "Loss of OtBu from pentakis(tert-butoxo)tantalum as a radical, in the gas", "ligands": {"OtBu": "tert-butoxo"}, "about": "Each species is calculated as one uncharged molecule in vacuum, in its lowest form found, whatever its form in a real solid, liquid or vapour. Molecules are chosen to fill series, and some have never been made.", "series": ["Loss of OtBu from M(OtBu)5 as a radical, in the gas", "Loss of X from TaX5 as a radical, in the gas", "Loss of OtBu from Ta(OtBu)Z4 as a radical, in the gas"], "method": {"program": "The DFT code, in Gaussian basis sets, with all electrons and scalar relativity (X2C).", "structures": "Shapes, conformers and spins were searched with the learned potential OrbMol-v2. The lowest few of each spin were then relaxed in PBE0-D3(BJ), which also gave the harmonic vibrations. That used x2c-TZVPPall on C and H, and the energies' basis on other atoms.", "energies": "Single points on those structures, each with a search for lower electronic states, in x2c-TZVPPall (quadruple zeta from K on) with added diffuse functions, and with no counterpoise correction. Open shells are unrestricted, and so is a singlet where that lowers it. Each species has the spin that is lowest in ωB97M-V, which is the main method. ωB97M(2) is a double hybrid. Its second-order term can fail badly for a partly filled d shell, above all in the first row.", "thermal_terms": "An ideal gas at 1 bar, of rigid rotors with PBE0-D3(BJ)'s unscaled harmonic vibrations. The entropy of modes under about 100 cm⁻¹ is damped by Grimme's formula. Only one conformer counts, so entropies and free energies of floppy molecules are rough. All the methods share these terms, and the spin–orbit shift.", "charges_and_bond_orders": "Intrinsic charges and spin populations come from the DFT code's own form of intrinsic atomic orbitals, and bond orders are Wiberg–Mayer indices in similar orbitals.", "spin_orbit_coupling": "Its shift is that of self-consistent two-component PBE0, in a triple-zeta basis with spin–orbit core potentials on heavy atoms. A light degenerate radical has its first-order lowering instead, and a free F, Cl or Br atom has its hydride's shift plus that lowering (an atom's from the DFT code's built-in PBE atom)."}, "check_against_measurements": "This reaction counts as unchecked, as the check had too few cases like it. On 30 measured transition metals' bond enthalpies (nearly all to F, Cl or methyl, and none of them to Zr or Hf), ωB97M-V is off by a mean of 18 kJ/mol (4.8%), and passes the marks that were set beforehand.", "check_of_the_search": "Of 139 random reactions that were searched again, with 2.5 times the effort and other random starts, 0 of 263 species and 2 of 32 saddles came out over 4 kJ/mol lower. The largest fall in a barrier was 41 kJ/mol (13%). The reaction enthalpies moved by a mean of 0.1 kJ/mol (0.04%). That leaves out 1 whose repeat hadn't ended.", "products_less_reactants": {"enthalpy_at_298_K_kJ_per_mol": {"ωB97M-V": 419.7, "PBE0-D3(BJ)": 400.5, "r²SCAN-D4": 397.1, "ωB97M(2)": 427.5}, "agreement": "The 4 values agree on its sign. They span 30 kJ/mol, or 7% of ωB97M-V's.", "its_parts_kJ_per_mol": {"ωB97M-V electronic energy": 431.5, "spin–orbit shift": -1.7, "PBE0-D3(BJ) zero-point energy": -12.5, "heating to 298 K": 2.4}, "PBE0-D3(BJ)_entropy_at_298_K_J_per_mol_K": 240, "ωB97M-V_Gibbs_energy_at_1_bar_kJ_per_mol": {"298 K": 348, "500 K": 298, "700 K": 249}, "D3(BJ)_dispersion's_part_of_PBE0's_value_kJ_per_mol": 41.4}, "the_broken_bond_in_PBE0-D3(BJ)": {"ligand": "OtBu", "distances_Å": {"Ta–O": 1.925}, "bond_order": 0.87, "relaxed_force_constant_N_per_m": 315, "ligand's_intrinsic_charge_e": -0.38, "ligand's_Bader_charge_e": -0.62, "electronic_energy_to_part_the_unrelaxed_fragments_kJ_per_mol": 533, "their_relaxation_afterwards_kJ_per_mol": {"the rest": -116, "the ligand": -6}}, "ceilings_on_the_rate": {"method": "A rough ceiling, as no path was searched: the equilibrium constant, times the rate at which the two products would rejoin if every collision of hard spheres 5 Å across did so, and at most kT/h. A barrier to rejoining, a change of spin or the need to line up makes the real rate lower, perhaps by powers of ten. It's the forward rate alone, in the high-pressure limit, so a small molecule at a reactor's pressure can be far slower, and a surface far faster. The rates aren't checked against measurements, and an error of 10 kJ/mol changes one 8-fold at 300 °C. The methods share their entropies, whose error can be tenfold too, and isn't in the spread.", "200 °C": {"log10_of_the_rate_per_s": {"ωB97M-V": -24.0, "PBE0-D3(BJ)": -21.9, "r²SCAN-D4": -21.5, "ωB97M(2)": -24.9}, "spread_across_methods_in_powers_of_ten": 3.4, "in_ωB97M-V": {"set_by": "the products' parting", "ΔH_kJ_per_mol": 418, "log10_of_the_prefactor_of_exp(−ΔH/RT)_per_s": 22.1}}, "300 °C": {"log10_of_the_rate_per_s": {"ωB97M-V": -15.9, "PBE0-D3(BJ)": -14.2, "r²SCAN-D4": -13.9, "ωB97M(2)": -16.6}, "spread_across_methods_in_powers_of_ten": 2.8, "in_ωB97M-V": {"set_by": "the products' parting", "ΔH_kJ_per_mol": 417, "log10_of_the_prefactor_of_exp(−ΔH/RT)_per_s": 22.1}}, "400 °C": {"log10_of_the_rate_per_s": {"ωB97M-V": -10.3, "PBE0-D3(BJ)": -8.8, "r²SCAN-D4": -8.5, "ωB97M(2)": -10.9}, "spread_across_methods_in_powers_of_ten": 2.4, "in_ωB97M-V": {"set_by": "the products' parting", "ΔH_kJ_per_mol": 415, "log10_of_the_prefactor_of_exp(−ΔH/RT)_per_s": 22.0}}}, "species": [{"species": "Ta(OtBu)5", "name": "pentakis(tert-butoxo)tantalum", "formula": "C20H45O5Ta", "spin": "singlet", "starts_relaxed": {"by the learned potential": 56, "by DFT, until clearly higher": 2}, "in_PBE0-D3(BJ)": {"bonds_to_the_centre": [{"ligand": "OtBu", "count": 2, "distances_Å": {"Ta–O": 1.925}, "bond_order": 0.87, "relaxed_force_constant_N_per_m": 315, "ligand's_intrinsic_charge_e": -0.38}, {"ligand": "OtBu", "count": 2, "distances_Å": {"Ta–O": 1.903}, "bond_order": 0.93, "relaxed_force_constant_N_per_m": 332, "ligand's_intrinsic_charge_e": -0.37}, {"ligand": "OtBu", "count": 1, "distances_Å": {"Ta–O": 1.871}, "bond_order": 0.99, "relaxed_force_constant_N_per_m": 373, "ligand's_intrinsic_charge_e": -0.32}], "angles_degrees": {"O–Ta–O": [87, 88, 91, 92, 94, 114, 119, 127, 174]}, "centre's_charge_e": {"intrinsic": 1.82, "Bader": 3.04}, "dipole_moment_D": 1.06, "highest_filled_level_eV": -7.1, "orbital_gap_eV": 6.84, "zero_point_energy_kJ_per_mol": 1650.9, "entropy_at_298_K_J_per_mol_K": 893, "strongest_harmonic_infrared_bands_[cm⁻¹,km/mol]": [[1023, 1212], [1049, 338], [1213, 551], [1222, 407], [3134, 446]], "atoms_Å": "Ta 0.000 0.000 0.000; C -2.940 0.891 -2.256; C -2.459 -0.540 -2.044; C -2.312 -1.255 -3.381; C -3.444 -1.289 -1.154; O -1.203 -0.517 -1.411; H -3.922 0.901 -2.731; H -2.245 1.440 -2.893; H -3.007 1.404 -1.297; H -3.272 -1.312 -3.897; H -1.941 -2.270 -3.231; H -1.608 -0.726 -4.025; H -3.128 -2.325 -1.023; H -4.442 -1.291 -1.595; H -3.494 -0.811 -0.175; C -1.185 2.974 1.948; C -1.930 1.649 1.907; C -1.688 0.845 3.177; C -3.420 1.886 1.710; O -1.481 0.894 0.794; H -1.537 3.587 2.780; H -0.117 2.800 2.064; H -1.350 3.525 1.020; H -2.221 -0.107 3.122; H -2.046 1.389 4.053; H -0.624 0.644 3.297; H -3.598 2.450 0.793; H -3.950 0.935 1.639; H -3.834 2.451 2.547; C 0.804 1.423 -3.501; C 1.723 0.640 -2.578; C 3.115 1.254 -2.575; C 1.789 -0.824 -2.991; O 1.226 0.731 -1.254; H 0.735 2.461 -3.171; H 1.181 1.408 -4.526; H -0.194 0.988 -3.492; H 3.068 2.296 -2.254; H 3.769 0.712 -1.889; H 3.555 1.218 -3.573; H 2.197 -0.923 -3.999; H 2.433 -1.377 -2.304; H 0.794 -1.268 -2.971; C 1.277 -3.788 1.309; C 0.085 -3.144 0.619; C -1.169 -3.290 1.467; C -0.117 -3.732 -0.768; O 0.374 -1.765 0.494; H 1.118 -4.860 1.432; H 2.182 -3.636 0.718; H 1.429 -3.343 2.293; H -2.013 -2.793 0.987; H -1.420 -4.342 1.608; H -1.013 -2.836 2.447; H -0.932 -3.221 -1.280; H -0.353 -4.796 -0.703; H 0.789 -3.613 -1.364; C 2.892 2.274 1.354; C 2.396 0.946 1.911; C 3.323 -0.187 1.485; C 2.306 1.006 3.430; O 1.106 0.704 1.407; H 2.894 2.242 0.265; H 2.237 3.087 1.673; H 3.904 2.489 1.704; H 3.379 -0.236 0.397; H 2.943 -1.142 1.852; H 4.330 -0.036 1.879; H 1.630 1.804 3.739; H 1.926 0.060 3.822; H 3.287 1.194 3.872"}}, {"species": "Ta(OtBu)4", "name": "tetrakis(tert-butoxo)tantalum", "formula": "C16H36O4Ta", "spin": "doublet", "⟨S²⟩_in_ωB97M-V": 0.752, "starts_relaxed": {"by the learned potential": 48, "by DFT, until clearly higher": 2}, "in_PBE0-D3(BJ)": {"bonds_to_the_centre": [{"ligand": "OtBu", "count": 4, "distances_Å": {"Ta–O": 1.894}, "bond_order": 0.95, "relaxed_force_constant_N_per_m": 358, "ligand's_intrinsic_charge_e": -0.37}], "angles_degrees": {"O–Ta–O": [95, 96, 143]}, "centre's_charge_e": {"intrinsic": 1.43, "Bader": 2.5}, "centre's_intrinsic_spin_population": 0.95, "dipole_moment_D": 1.13, "highest_filled_level_eV": -4.3, "orbital_gap_eV": 3.39, "zero_point_energy_kJ_per_mol": 1317.3, "entropy_at_298_K_J_per_mol_K": 810, "strongest_harmonic_infrared_bands_[cm⁻¹,km/mol]": [[1028, 848], [1048, 385], [1220, 809], [1387, 175], [3136, 373]], "atoms_Å": "Ta 0.000 0.000 0.000; C 3.831 -0.148 -1.830; C 2.876 0.784 -1.100; C 3.490 1.264 0.207; C 2.498 1.965 -1.983; O 1.710 0.046 -0.812; H 3.377 -0.507 -2.755; H 4.763 0.364 -2.078; H 4.064 -1.012 -1.204; H 3.717 0.414 0.852; H 2.791 1.915 0.737; H 4.411 1.821 0.025; H 1.794 2.615 -1.460; H 3.379 2.553 -2.248; H 2.024 1.613 -2.901; C 1.570 -0.975 3.817; C 0.936 -1.604 2.586; C 1.914 -2.549 1.902; C -0.347 -2.335 2.958; O 0.616 -0.557 1.700; H 2.468 -0.422 3.536; H 0.872 -0.280 4.287; H 1.845 -1.738 4.548; H 2.209 -3.359 2.572; H 1.457 -2.987 1.012; H 2.810 -2.007 1.594; H -0.147 -3.144 3.663; H -1.056 -1.641 3.413; H -0.808 -2.761 2.064; C -3.133 2.681 0.940; C -1.712 2.296 1.324; C -1.611 2.023 2.818; C -0.734 3.388 0.913; O -1.398 1.107 0.634; H -3.200 2.848 -0.136; H -3.443 3.592 1.456; H -3.822 1.878 1.205; H -0.598 1.708 3.075; H -2.299 1.225 3.100; H -1.859 2.916 3.394; H -0.775 3.545 -0.167; H -0.971 4.330 1.410; H 0.287 3.107 1.183; C -2.457 -1.814 -2.882; C -0.999 -1.649 -2.481; C -0.466 -2.932 -1.857; C -0.150 -1.250 -3.680; O -0.933 -0.601 -1.537; H -3.059 -2.078 -2.011; H -2.569 -2.597 -3.634; H -2.840 -0.879 -3.291; H -1.045 -3.190 -0.968; H -0.529 -3.763 -2.563; H 0.581 -2.808 -1.569; H -0.524 -0.320 -4.111; H 0.884 -1.094 -3.367; H -0.171 -2.025 -4.449"}}, {"species": "OtBu", "name": "tert-butoxyl radical", "formula": "C4H9O", "smiles": "CC(C)(C)[O]", "spin": "doublet", "⟨S²⟩_in_ωB97M-V": 0.754}], "run_times": ["search over shapes, conformers and spins, with the learned potential OrbMol-v2, 3 runs (14 to 71 atoms): 17 to 2,508 s each on 4 vCPUs (AMD EPYC, Intel Xeon).", "PBE0-D3(BJ) relaxations and vibrations, in the DFT code (71 atoms): 134 s on one H200.", "single points in four functionals, with PBE0's charges and bond orders, in the DFT code (71 atoms): 60 s on one H200.", "PBE0-D3(BJ) relaxations and vibrations, in the DFT code (57 atoms): 2,803 s on 32 vCPUs (AMD EPYC).", "single points in four functionals, with PBE0's charges and bond orders, in the DFT code (57 atoms): 576 s on 32 vCPUs (AMD EPYC).", "PBE0-D3(BJ) relaxations and vibrations, in the DFT code (14 atoms): 50 s on 4 vCPUs (AMD EPYC).", "single points in four functionals, with PBE0's charges and bond orders, in the DFT code (14 atoms): 85 s on 4 vCPUs (AMD EPYC).", "PBE0 single points without and with spin–orbit coupling, in the DFT code (71 atoms): 86 s on 32 vCPUs (AMD EPYC).", "PBE0 single points without and with spin–orbit coupling, in the DFT code (57 atoms): 480 s on 16 vCPUs (AMD EPYC).", "PBE0 single points without and with spin–orbit coupling, in the DFT code (14 atoms): 50 s on 4 vCPUs (AMD EPYC).", "PBE0-D3(BJ) single points of the two unrelaxed fragments, in the DFT code (57 atoms): 38 s on 32 vCPUs (AMD EPYC)."]}